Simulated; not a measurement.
{"formula": "Zr2NiPtCu2In2", "space_group": "P-4m2", "property": "orbital make-up of the electronic states", "method": {"name": "r²SCAN, with Löwdin's projections of the states", "program": "our DFT code", "known_error": "In our tests on 61 crystals, our DFT code and VASP agreed within 0.05 eV on a centre and 1 point on a share nine times in ten, but another choice of orbitals often changes a share by 10 to 60% of itself, and typically moves a centre by 0.1 eV, or by 0.3 for an early metal's d and 0.7 for a metal's p."}, "notes": ["Our DFT code projects the states on free atoms' orbitals, made orthogonal by Löwdin's method, and our own script averages over energy, so counts and shares are approximate.", "A shell's centre is the mean energy of the middle 80% of its filled states, over all its element's atoms, and its marks are the means around their 10% and 90% points. Its count includes its share of the bonds, so a formally empty shell has one too.", "Energies are from the Fermi level, and states are counted down to −12 eV, or −17 for Zr 4d, In 5s and In 5p. A shell may have gaps between its marks, so its centre is a mean and needn't be a level. Weight in a distant band can pull a mark far out, and the centre too.", "Densities of states are of both spins, and are converged to about 5%, except beside narrow peaks and in dips. Those at the Fermi level are averaged over about 0.1 eV, so beside a steep edge they take in its tail.", "The rest of the states lies in shells that aren't named, such as most elements' outer s, or in no orbital, as between the atoms. Most metals' empty p shells aren't projected on, so their neighbours' counts and shares take in part of that weight.", "These states are calculated without spin–orbit coupling, which would split In 5p and Pt 5d."], "values": {"filled_shells": {"Zr 4d": {"electrons_per_atom": 3.2, "centre_eV": -2.49, "lower_mark_eV": -5.5, "upper_mark_eV": -0.3}, "Ni 3d": {"electrons_per_atom": 8.9, "centre_eV": -1.77, "lower_mark_eV": -2.7, "upper_mark_eV": -0.8}, "Pt 5d": {"electrons_per_atom": 8.9, "centre_eV": -3.72, "lower_mark_eV": -5.1, "upper_mark_eV": -2.0}, "Cu 3d": {"electrons_per_atom": 9.7, "centre_eV": -3.22, "lower_mark_eV": -4.0, "upper_mark_eV": -2.2}, "In 5s": {"electrons_per_atom": 1.2, "centre_eV": -6.64, "lower_mark_eV": -8.4, "upper_mark_eV": -2.4}, "In 5p": {"electrons_per_atom": 2.7, "centre_eV": -3.18, "lower_mark_eV": -5.8, "upper_mark_eV": -0.6}}, "states_at_the_fermi_level_per_eV_per_atom": 0.35, "mean_states_per_eV_per_atom_in_ranges_from_the_fermi_level": {"−1.5 to 0 eV": 0.66, "−0.3 to 0 eV": 0.58, "0 to 0.3 eV": 0.23, "0 to 1.5 eV": 0.29}, "shares_at_the_fermi_level_percent": {"Zr 4d": 47, "In 5p": 16, "Ni 3d": 12, "Cu 3d": 10, "Pt 5d": 6, "In 5s": 1, "the rest": 8}, "states_at_the_fermi_level_per_eV_per_atom_of_its_element": {"Zr 4d": 0.67, "Ni 3d": 0.34, "Pt 5d": 0.18, "Cu 3d": 0.13, "In 5s": 0.01, "In 5p": 0.22}}, "structure": {"cell": {"a": 4.514, "c": 6.491}, "sites": [["Zr", "2g", 0, 0.5, 0.2436], ["Ni", "1a", 0, 0, 0], ["Pt", "1c", 0.5, 0.5, 0.5], ["Cu", "1b", 0.5, 0.5, 0], ["Cu", "1d", 0, 0, 0.5], ["In", "2g", 0, 0.5, 0.7612]], "relaxed_in": "r²SCAN", "starting_structure": "a calculated one from the Open Quantum Materials Database"}, "ground_state": {"method": "r²SCAN", "program": "our DFT code", "energy_above_hull_meV_per_atom": 22, "magnetic_order": "none"}, "notes_on_the_results": {"notes": ["Within 1.5 eV of the Fermi level the density of states, per eV and atom and averaged over about 0.1 eV, is highest (0.79) at −0.90 eV. Within 1.5 eV of the Fermi level it is lowest (0.17) at +0.30 eV."]}, "run_times": {"this_property": ["Our DFT code, r²SCAN single point with density of states (8 atoms, 384 k-points, 2,250-point k-mesh for the density of states): 29 s on 16 vCPUs (AMD EPYC)."]}}